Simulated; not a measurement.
{"formula": "C40H24S2", "space_group": "P-1", "property": "band gap under pressure", "method": {"name": "r²SCAN+rVV10, from cells of slightly less and more volume with the shape and atoms relaxed, at 0 K", "program": "dft", "known_error": "In our tests of r²SCAN on nine mostly stiff crystals without moments, the gap's dE/d ln V was on average 1.0 eV from the measured one and its dE/dP 7 meV per GPa, though a soft crystal's error per GPa can be many times that."}, "notes": ["Its molecules, chains or layers are only weakly bound to one another, so the modulus, and any slope per GPa, is rough."], "caution": "The crystal's structure or ground state is in some doubt; see the notes after the results.", "structure": {"cell": {"a": 7.283, "b": 8.545, "c": 11.755, "alpha": 71.64, "beta": 76.07, "gamma": 75.32}, "sites": [["C", "2i", 0.0239, 0.0229, 0.3015], ["C", "2i", 0.0288, 0.8994, 0.1512], ["C", "2i", 0.0571, 0.9698, 0.7981], ["C", "2i", 0.1711, 0.4204, 0.1469], ["C", "2i", 0.1723, 0.8874, 0.3262], ["C", "2i", 0.213, 0.5428, 0.5247], ["C", "2i", 0.2327, 0.3353, 0.2571], ["C", "2i", 0.2309, 0.4048, 0.6257], ["C", "2i", 0.2504, 0.3612, 0.0448], ["C", "2i", 0.2851, 0.8393, 0.4221], ["C", "2i", 0.2908, 0.6803, 0.5147], ["C", "2i", 0.32, 0.4083, 0.7171], ["C", "2i", 0.3732, 0.1889, 0.267], ["C", "2i", 0.3905, 0.2148, 0.0539], ["C", "2i", 0.3901, 0.9344, 0.4502], ["C", "2i", 0.388, 0.6819, 0.6054], ["C", "2i", 0.3972, 0.5463, 0.7087], ["C", "2i", 0.4357, 0.0962, 0.3853], ["C", "2i", 0.4509, 0.129, 0.1644], ["C", "2i", 0.4574, 0.8404, 0.5642], ["H", "2i", -0.004, 0.8732, 0.0749], ["H", "2i", 0.0246, 0.8867, 0.6455], ["H", "2i", 0.0599, 0.5328, 0.1417], ["H", "2i", 0.1411, 0.5434, 0.4539], ["H", "2i", 0.1743, 0.8714, 0.8307], ["H", "2i", 0.1692, 0.3811, 0.3367], ["H", "2i", 0.1761, 0.2944, 0.6335], ["H", "2i", 0.2031, 0.429, 0.9587], ["H", "2i", 0.3306, 0.3007, 0.7962], ["H", "2i", 0.4543, 0.1673, 0.975], ["H", "2i", 0.4419, 0.9864, 0.8278], ["H", "2i", 0.4651, 0.5448, 0.7815], ["S", "2i", 0.2083, 0.7677, 0.2253]], "relaxed_in": "r²SCAN+rVV10", "starting_structure": "a measured one from the Crystallography Open Database"}, "values": {"gap_slope_with_pressure_meV_per_GPa": -150, "gap_slope_with_log_volume_eV": 1.74, "least_direct_gap_slope_with_log_volume_eV": 1.74, "hydrostatic_bulk_modulus_GPa": 11.6}, "ground_state": {"method": "r²SCAN+rVV10", "program": "dft", "energy_above_hull_meV_per_atom": 191, "band_gap_eV": 0.91, "magnetic_order": "none"}, "notes_on_the_results": {"notes": ["With 2% less and more volume (steps of 0.02 in ln V), and the shape and atoms relaxed, the pressure changes by +0.25 and −0.21 GPa, which is a bulk modulus of 11.6 GPa. Each 1% of volume changes a by 0.42%, b by 0.27% and c by 0.16%, and the angles too.", "The r²SCAN+rVV10 gap changes by −36 meV when squeezed and by +34 meV when stretched, so dE/d ln V is 1.74 eV and dE/dP is −150.5 meV per GPa.", "The gap stays direct, so the least direct gap has nearly the same slope.", "The remaining notes are on the crystal's structure and ground state.", "Its volume ends 5% smaller than in the measured structure from which it began. The calculation leaves out thermal and zero-point expansion.", "In our tests on crystals of molecules, so narrow a gap in r²SCAN+rVV10 was typically 25 to 40% narrower than HSE06's, which may itself be too narrow."]}, "run_times": {"this_property": ["r²SCAN+rVV10 relaxation in a fixed cell, 11 runs (66 atoms, 60 k-points): from 59 s (4 steps) to 3.3 min (9 steps) on 16 vCPUs (Intel Xeon), summing to 22 min.", "r²SCAN+rVV10 single point with band energies, 3 runs (66 atoms, 48 k-points): from 46 s (bands at 65 k-points) to 75 s (bands at 66 k-points) on 16 vCPUs (Intel Xeon), summing to 3.2 min.", "Together these used 6.6 vCPU-hours."]}}